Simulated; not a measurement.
{"material": "amorphous Sb₁₈S₃₆Se₂₇Te₁₉", "family": "infrared chalcogenide glasses", "design": {"base": "S", "second": "Te", "second_percent": 19, "third": "Se", "third_percent": 27, "fourth": "Sb", "fourth_percent": 18}, "nominal_atomic_percent": {"S": 36.0, "Sb": 18.0, "Se": 27.0, "Te": 19.0}, "method": "A learned potential (a NEP) made 4 melts of about 100 atoms at 1400 K. The DFT code then cooled them on r²SCAN+rVV10's own forces, from 1200 to 300 K at 14 K/ps under 0.3 GPa, at Γ, with large-core PAW datasets, a cutoff of 300 eV, a smearing of 0.15 eV, steps of 7 fs and a loose convergence of the electrons. It then relaxed the atoms and the volume at 0 K, with its usual datasets. The load was chosen to bring six trial glasses near their measured densities when a learned potential cooled them. So fast a quench leaves more disorder than a real glass has, and the composition may really crystallise or unmix. The DFT code calculated the cells in r²SCAN+rVV10 at Γ, without spin. A cell counts as relaxed if no force is over 0.15 eV/Å. A learned potential proposes how the ions follow a strain or a field, and directions in which it slides are pinned. That can leave one cell's modulus a fifth too high. The moduli are Voigt's averages, an upper bound. Neighbours are counted within 0.4 Å of the sum of their covalent radii but not across four-membered rings, and their means are over the atoms. The mean bond length averages each kind of bond's median. The formation energy is from the elements' crystals, in the same build and at the same cutoff but on their own k-meshes, with no correction. The electrons' responses are plain r²SCAN's. ε∞ and the Born charges are by perturbation theory, on a shifted 2×2×2 mesh. The spectrum is the DFT code's, of independent electrons on a 2×2×2 mesh, with the empty bands raised by HSE06's shift. Tauc's line is fitted where α is 100,000 to 400,000 per cm. The index is at 1550 nm, from that spectrum alone. The index leaves out the defects' absorption, below the Tauc gap or under 0.25 eV in r²SCAN. From that cut up to the foot of the range of Tauc's fit, or to 0.2 eV above the cut if that is higher, ε₂ is capped by a curve of Tauc's form, (1 − cut/E)², which is scaled to meet the spectrum there, so that ε₂ falls to zero with no step. That shape is a choice. The index's standard error holds the cut and the cap still. A nearly gapless cell's index can be a fifth from the others'. The gap between a cell's HSE06 levels is left out where its gap at Γ in r²SCAN+rVV10 is under 0.25 eV, as such a cell may have a lower state with spin. In plain r²SCAN the mean gap of the cells whose HSE06 gaps are given is 1.09 eV at Γ, but 0.98 eV on the spectrum's mesh, so a gap at Γ can overstate a cell's band gap.", "check_against_measurements": "None of these values has been checked against measurements.", "density_g_per_cm3": {"mean": 4.271, "standard_error": 0.036, "cells": 4}, "youngs_modulus_gpa": null, "refractive_index": {"mean": 2.913, "standard_error": 0.028, "cells": 4}, "static_dielectric_constant": {"mean": 13.4, "standard_error": 0.186, "cells": 3}, "tauc_gap_ev": {"mean": 1.28, "standard_error": 0.011, "cells": 4}, "mean_coordination": {"mean": 2.205, "standard_error": 0.013, "cells": 4}, "mean_bond_length_angstrom": {"mean": 2.475, "standard_error": 0.002, "cells": 4}, "formation_energy_ev_per_atom": {"mean": -0.027, "standard_error": 0.003, "cells": 4}, "reuss_lower_bound_on_youngs_modulus_gpa": null, "neighbours": {"S": {"S": {"number": 0.444, "median_distance_angstrom": 2.05}, "Sb": {"number": 0.91, "median_distance_angstrom": 2.479}, "Se": {"number": 0.257, "median_distance_angstrom": 2.22}, "Te": {"number": 0.375, "median_distance_angstrom": 2.454}}, "Sb": {"S": {"number": 1.819, "median_distance_angstrom": 2.479}, "Se": {"number": 1.056, "median_distance_angstrom": 2.62}, "Te": {"number": 0.139, "median_distance_angstrom": 2.889}}, "Se": {"S": {"number": 0.343, "median_distance_angstrom": 2.22}, "Sb": {"number": 0.704, "median_distance_angstrom": 2.62}, "Se": {"number": 0.444, "median_distance_angstrom": 2.37}, "Te": {"number": 0.509, "median_distance_angstrom": 2.563}}, "Te": {"S": {"number": 0.711, "median_distance_angstrom": 2.454}, "Sb": {"number": 0.132, "median_distance_angstrom": 2.889}, "Se": {"number": 0.724, "median_distance_angstrom": 2.563}, "Te": {"number": 0.579, "median_distance_angstrom": 2.756}}}, "spectrum": {"note": "Near and below the gap it includes the defect states that so fast a quench leaves. There one cell's transition can dominate, and so coarse a mesh can exaggerate it. Points that those lowest transitions dominate are left out.", "photon_energy_ev": [0.3, 1.3, 1.8, 2.3, 2.8, 3.3, 3.8, 4.3], "epsilon_2": [0.0, 0.379, 2.15, 5.388, 7.925, 9.235, 9.624, 9.355]}, "each_cells_hse06_gap_between_levels_at_gamma_ev": [1.522, 1.551, 1.517, null], "hse06_shift_of_the_spectrum_ev": 0.454, "each_cells_refractive_index": [2.913, 2.84, 2.92, 2.978], "notes_on_the_results": {"why_null": "Values of youngs_modulus_gpa and reuss_lower_bound_on_youngs_modulus_gpa that aren't known to be sound are left out.", "remarks": ["Cell 4 gave no response to a field. Its gap in r²SCAN is under 0.25 eV, at Γ or on a 2×2×2 mesh, which is too narrow for a response to a field.", "HSE06's highest filled and lowest empty levels at Γ may be a defect's.", "HSE06's shift is how much further apart it puts the six levels on each side of the gap, on average, than r²SCAN does.", "Tauc's line is fitted to the cells' mean r²SCAN spectrum of independent electrons, raised by HSE06's shift, where α is 100,000 to 400,000 cm⁻¹.", "The cells that have a spectrum have a mean density of 4.271 g/cm³.", "The index depends on the place and the shape of its cut. With a linear ramp from 0.2 eV below the cut to 0.2 eV above it, in place of the cap, it would be 2.921."]}, "run_times": ["melt and quench on a learned NEP in LAMMPS, and an anneal on PET-MAD-S 1.6, of which only 4 hot melts are used here, 6 runs (100 atoms): 1,067 to 1,202 s each on 4 vCPUs (AMD EPYC).", "r²SCAN+rVV10 dynamics in the DFT code, for one of a quench's four stages, 16 runs (100 atoms): 269 to 448 s each on one H100.", "r²SCAN+rVV10 relaxation, 4 runs (100 atoms): 132 to 523 s each on 8 vCPUs (AMD EPYC).", "r²SCAN optical spectrum and HSE06 levels in the DFT code, 4 runs (100 atoms): 124 to 505 s each on 16 vCPUs (AMD EPYC, Intel Xeon).", "r²SCAN+rVV10 elastic constants in the DFT code, with the ions' moves proposed by the learned potential PET-MAD-S 1.6, 4 runs (100 atoms): 243 to 568 s each on 16 vCPUs (AMD EPYC, Intel Xeon).", "r²SCAN response to a field in the DFT code, 3 runs (100 atoms): 19 to 22 s each on one H100.", "r²SCAN+rVV10 force constants in the DFT code, along moves proposed by the learned potential PET-MAD-S 1.6, 3 runs (100 atoms): 129 to 275 s each on 16 vCPUs (AMD EPYC, Intel Xeon)."]}